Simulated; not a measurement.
{"step": "SiHOCH3* → SiOCH3* + H*", "face": "TaSi₂(10-12)", "about": "Part of a network of reactions for the thermal atomic layer deposition of TaSi2 on itself. The slab was cut from the crystal at rev-vdW-DF2's lattice (a = 4.800, c = 6.586 Å), and is 7.6 Å thick, with its lowest 52% of atoms held and Si outermost. In rev-vdW-DF2 it had the lowest surface energy of 24 endings of 6 low-index faces that aren't polar, each in its smallest cell, at chemical potentials midway between those of the film's equilibria with its two neighbouring solids. In rev-vdW-DF2's tests of this slab with Cl, CO and an adatom, a finer k-mesh than the energies' moved an energy of adsorption by up to 0.009 eV (0.6%), a wider cell (where the site was the same) by 0.01 eV (0.7%), and more held layers by 0.06 eV (3.8%), where the percentages are of those energies' mean size.", "method": "Plane-wave PAW DFT in our DFT code. rev-vdW-DF2 made the structures and vibrations, from starts that learned potentials proposed, and r²SCAN+rVV10, optB88-vdW and RPBE are single points on those structures. optB88-vdW is close kin to rev-vdW-DF2, so their agreement shows little, and RPBE has no dispersion, so it binds large fragments too weakly. A star marks what is adsorbed. Each fragment is alone in its cell on a clean face, where a film that grows is crowded and rough. Energies are electronic, with no zero-point energy unless they say so. The slab is Ta27Si60, with its lowest 45 atoms held, in a cell of 1.53 nm² by 25 Å, with a dipole correction. Its k-mesh is 2×2 shifted for structures and 3×3 shifted for energies, which are extrapolated from a Gaussian smearing of 0.2 eV. Each energy had a search for lower electronic states. rev-vdW-DF2's also tested for a magnet, and the other methods have spin only where it found one. Wavenumbers are with the slab held still, so by the reduced mass the stretch of a bond to one of its atoms is too low, by up to about half where that atom is much the lighter. Reactants and products are each at their lowest found, and apart, from runs that aren't among those timed here. Atoms count as bonded within 1.22 times the sum of their covalent radii plus 0.1 Å, and hollows of different stacking aren't told apart.", "search": "The learned potential PET-MAD began 18 scans and 40 guesses with the bonds half made, and refined the lowest, which it also tried at 24 other places. Another learned potential climbed from 32 copies of the lowest tops. DFT tried 4 of the lowest paths, and a lower one may exist. Moves between sites and conformers are taken to be faster than the step. One calculator jumped between all these structures, which is the likely cause of any warning on its trajectory's energy.", "known_errors": ["Against 15 barriers of small molecules on Ru, Rh, Ir and NiAl, derived from measurements (three are those of functionals that match molecular beams, one of them RPBE), the mean absolute error was 0.41 eV (46% of the mean size) in rev-vdW-DF2, 0.50 (55%) in r²SCAN+rVV10, 0.35 (39%) in optB88-vdW and 0.16 (18%) in RPBE. On average rev-vdW-DF2 put the 7 from the gas 0.56 eV (77%) too low, the 5 splittings on the surface 0.29 eV (31%) too low and the 3 recombinations 0.28 eV (22%) too high. In rev-vdW-DF2, 29 differences between them of over 0.2 eV (0.87 on average) were 58% off, and 86% had the right sign. So rev-vdW-DF2 missed our pass mark (0.2 eV and 25%, with differences under 50% off and 85% right in sign). RPBE met it. Trends between faces are barely tested. No measured case had a halogen, a precursor or a large ligand, or was on Mo or a silicide.", "A random 162 steps were searched again on PET-MAD alone, about three times as hard and from another seed. In rev-vdW-DF2 its top was over 0.1 eV lower (about 14% of a typical barrier) in 24, and that much higher in 11. Only 10 of the lower ones were converged saddles that lead to the products, and those were at most 0.5 eV lower.", "As a test of the program alone, VASP made r²SCAN+rVV10 single points on the same structures for 1099 steps of smaller fragments without spin. Its barriers differed from our DFT code's by a mean 0.004 eV (0.6% of their mean size), and by at most 0.03."], "outcome": "The top is a saddle that was converged on DFT's forces, with a negative curvature along its mode. DFT relaxations from its two sides gave the structures before and after it. Those could stop at 0.05 eV/Å, so either may be a shelf and no true minimum.", "top_above_the_reactants_eV": {"rev-vdW-DF2": 0.11, "r²SCAN+rVV10": 0.09, "optB88-vdW": 0.21, "RPBE": 0.04, "range": "0.17 eV, 151% of their mean size (0.12 eV without RPBE)"}, "reaction_energy_eV": {"rev-vdW-DF2": -0.15, "r²SCAN+rVV10": -0.24, "optB88-vdW": -0.06, "RPBE": -0.2, "range": "0.18 eV, 111% of their mean size (0.18 eV without RPBE)", "signs": "agree"}, "rates": {"about": "By transition-state theory, at kT/h over the highest in free energy of the top and the two sides, with no tunnelling, diffusion or count of equivalent paths. Where two fragments meet, a constant is per site, and is to be multiplied by both coverages. The adsorbate's atoms vibrate harmonically on a rigid slab, with imaginary modes and those under 50 cm⁻¹ raised to that, which understates the entropy of what is loosely bound.", "°C": [200, 300, 400], "forward": {"rev-vdW-DF2_zero_point_change_to_the_top_eV": -0.06, "rev-vdW-DF2_prefactor_over_the_top_at_300_°C_per_s": "1.1e+13", "log10_rate_constant_per_s": {"rev-vdW-DF2": [12.5, 12.6, 12.7], "r²SCAN+rVV10": [12.7, 12.8, 12.9], "optB88-vdW": [11.4, 11.7, 12.0], "RPBE": [13.0, 13.1, 13.1], "range": [1.6, 1.4, 1.1], "range_without_RPBE": [1.3, 1.1, 0.9]}}, "backward": {"rev-vdW-DF2_zero_point_change_to_the_top_eV": -0.04, "rev-vdW-DF2_prefactor_over_the_top_at_300_°C_per_s": "9.7e+12", "log10_rate_constant_per_s": {"rev-vdW-DF2": [10.6, 11.1, 11.4], "r²SCAN+rVV10": [9.8, 10.4, 10.8], "optB88-vdW": [10.5, 11.0, 11.3], "RPBE": [10.6, 11.1, 11.4], "range": [0.8, 0.7, 0.6], "range_without_RPBE": [0.8, 0.7, 0.6]}}}, "in_rev-vdW-DF2": {"apart": {"SiHOCH3*": "Si to 1 Si and 2 Ta; H to 1 Ta", "SiOCH3*": "Si to 2 Si and 2 Ta", "H*": "H to 1 Si and 1 Ta"}, "along_the_path": {"before": {"eV_against_the_top_on_the_structures_mesh": -0.01, "parting_Si6–H7_Å": 1.81, "bonded": "Si to 2 Si and 2 Ta; H to 1 Ta"}, "top": {"eV_against_the_top_on_the_structures_mesh": 0.0, "parting_Si6–H7_Å": 2.0, "bonded": "Si to 2 Si and 2 Ta; H to 1 Ta"}, "after": {"eV_against_the_top_on_the_structures_mesh": -0.11, "parting_Si6–H7_Å": 2.62, "bonded": "Si to 2 Si and 2 Ta; H to 1 Si and 1 Ta"}}, "at_the_top": {"bonds_to_the_slab_Å": {"Si6–Si(s)": [2.52, 2.56], "Si6–Ta(s)": [2.56, 2.62], "H7–Ta(s)": [1.88]}, "own_bonds_Å": {"C1–H2": 1.1, "C1–H3": 1.1, "C1–H4": 1.1, "C1–O5": 1.43, "O5–Si6": 1.64}, "bader_charge_e": -0.39, "bader_charges_e": {"C1": 0.49, "H2": 0.03, "H3": 0.02, "H4": 0.02, "O5": -1.35, "Si6": 0.83, "H7": -0.43}, "work_function_eV": {"clean": 4.94, "with_it": 4.64}, "d_band_centre_of_the_bonded_atoms_when_clean_eV": 0.59, "largest_move_of_a_slab_atom_Å": 0.14, "wavenumbers_cm-1": "295i 57 63 85 122 176 185 250 344 680 752 1050 1132 1153 1426 1441 1445 1487 2924 2987 3031", "structure_Å": "C1 0.00 0.00 3.04; H2 -0.53 0.00 4.00; H3 0.82 0.73 3.08; H4 0.42 -1.00 2.85; O5 -0.95 0.36 2.03; Si6 -0.65 0.30 0.41; H7 0.02 -1.58 0.54; Ta(s) -2.34 -0.04 -1.55; Ta(s) 0.68 -1.21 -1.18; Si(s) -1.47 2.47 -0.65; Si(s) 1.53 1.31 -0.39"}}, "doubts": ["Some of these results are doubtful; see the notes after them."], "notes_on_the_results": {"doubts": ["SiHOCH3* moves an atom of the slab by 1.13 Å, so it doesn't simply lie on the face as that was cut."]}, "run_times": ["a search for a fragment's poses with the learned potential PET-MAD (94 atoms): 491 s on 16 vCPUs (AMD EPYC).", "a search for a step's saddles with the learned potential PET-MAD (94 atoms): 1,243 s on 16 vCPUs (Intel Xeon).", "rev-vdW-DF2 search for a saddle and its ends in our DFT code, with the learned potential PET-MAD choosing the steps, 2 runs (94 atoms): 502 to 1,069 s each on 16 vCPUs (AMD EPYC, Intel Xeon).", "rev-vdW-DF2 relaxation of a slab in our DFT code (87 atoms): 36 s on 16 vCPUs (AMD EPYC).", "rev-vdW-DF2 single point on a slab in our DFT code, with a search for lower electronic states, 3 runs (87 to 94 atoms): 24 to 328 s each on 16 vCPUs (AMD EPYC).", "r²SCAN+rVV10 single point on a slab in our DFT code, with a search for lower electronic states, 2 runs (87 to 94 atoms): 135 to 241 s each on 16 vCPUs (AMD EPYC).", "optB88-vdW single point on a slab in our DFT code, with a search for lower electronic states, 2 runs (87 to 94 atoms): 43 to 160 s each on 16 vCPUs (AMD EPYC, Intel Xeon).", "RPBE single point on a slab in our DFT code, with a search for lower electronic states, 2 runs (87 to 94 atoms): 48 to 82 s each on 16 vCPUs (AMD EPYC).", "searches for saddles and their ends with a learned potential, and not DFT (94 atoms): 19 s on one shared H100.", "rev-vdW-DF2 force constants of an adsorbate by finite differences in our DFT code, 2 runs (94 atoms): 635 to 793 s each on 16 vCPUs (Intel Xeon)."]}